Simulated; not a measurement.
{"material": "amorphous Hf₆₂Si₂₇Zr₁₁ oxide", "nominal_atomic_percent": {"Hf": 20.67, "O": 66.67, "Si": 9.0, "Zr": 3.67}, "how_its_cells_were_made": "The learned potential PET-MAD-S 1.6 cooled 6 melts of about 100 atoms (starting temperature 4100 to 4500 K) at 91 to 99 K/ps, with its pressure corrected to DFT's, to 45% of their starting temperature, and then to 300 K in a few ps. VASP, in r²SCAN+rVV10 without spin, then relaxed each glass's atoms and volume at 0 K. Springs kept the hot anions from pairing. So fast a quench leaves more disorder than a real glass has, and the composition may really crystallise or unmix.", "cell": "Number 1 of 6. One cell's values scatter about the glass's.", "atoms_in_the_cell": {"Hf": 21, "O": 68, "Si": 9, "Zr": 4}, "structure": {"method": "A learned potential's quench, last relaxed in r²SCAN+rVV10 by our DFT code.", "cubic_cell_side_angstrom": 10.877, "positions_angstrom": {"Hf": [[6.04, 0.07, 5.99], [6.33, 6.02, 1.3], [1.9, 7.38, 7.16], [1.65, 10.71, 5.52], [9.6, 6.34, 6.39], [1.45, 8.88, 2.4], [0.54, 3.44, 0.41], [3.14, 8.19, 10.26], [8.62, 8.86, 1.34], [7.42, 8.53, 7.46], [7.32, 7.57, 4.22], [6.5, 3.56, 3.71], [10.54, 9.15, 8.61], [8.29, 2.49, 1.1], [2.43, 5.82, 1.83], [9.1, 0.33, 3.68], [3.2, 0.64, 10.58], [4.04, 0.14, 3.24], [0.15, 0.42, 0.67], [10.24, 5.69, 2.74], [5.71, 2.72, 8.85]], "O": [[9.55, 4.05, 1.46], [6.94, 9.25, 5.59], [3.53, 1.39, 1.76], [2.71, 7.79, 1.33], [3.3, 7.3, 5.84], [6.65, 4.38, 8.41], [9.49, 8.18, 7.15], [10.26, 4.18, 9.63], [4.43, 9.78, 10.62], [0.57, 1.95, 2.02], [1.54, 1.72, 10.53], [9.3, 6.87, 1.38], [1.03, 4.6, 2.97], [8.44, 9.36, 3.39], [9.21, 6.34, 4.32], [1.82, 4.01, 9.3], [1.14, 9.28, 6.94], [2.44, 3.64, 5.68], [0.6, 5.58, 0.58], [7.93, 2.19, 3.08], [9.48, 8.16, 10.05], [8.82, 5.84, 8.32], [3.32, 0.12, 8.66], [4.6, 3.23, 3.21], [8.1, 0.84, 5.41], [4.44, 2.96, 7.28], [7.46, 3.46, 5.51], [0.77, 7.11, 2.84], [0.01, 10.68, 4.33], [3.22, 5.99, 3.59], [6.9, 5.43, 3.25], [4.83, 1.82, 10.48], [5.28, 7.59, 0.37], [7.6, 5.72, 10.52], [9.88, 2.03, 10.73], [1.19, 1.41, 6.7], [10.59, 9.45, 1.56], [7.09, 7.71, 2.13], [4.47, 5.33, 1.38], [3.92, 10.38, 6.21], [4.7, 5.04, 5.49], [3.63, 8.39, 8.22], [5.38, 7.37, 4.3], [7.42, 2.04, 10.03], [10.55, 10.85, 9.61], [5.75, 9.91, 7.85], [9.02, 0.47, 1.59], [3.23, 5.28, 7.65], [2.58, 9.65, 3.85], [6.53, 7.15, 8.59], [9.17, 2.28, 7.39], [2.98, 6.22, 10.11], [7.61, 6.9, 6.14], [2.63, 1.25, 4.35], [0.29, 2.76, 4.62], [1.34, 8.42, 9.44], [1.98, 10.25, 0.83], [6.71, 1.59, 7.31], [5.15, 9.76, 2.17], [0.58, 6.7, 5.89], [0.49, 6.18, 8.44], [0.25, 3.98, 7.03], [6.56, 3.66, 1.36], [5.53, 0.86, 4.3], [4.46, 4.11, 9.84], [2.48, 3.75, 1.23], [7.1, 9.64, 0.3], [8.5, 10.2, 8.23]], "Si": [[4.1, 9.88, 7.78], [3.76, 4.17, 6.49], [7.28, 5.76, 8.88], [5.61, 9.16, 0.74], [0.48, 4.57, 8.51], [3.21, 4.91, 9.26], [0.99, 2.87, 6.05], [4.16, 6.47, 4.78], [7.95, 2.19, 6.35]], "Zr": [[9.78, 6.19, 10.38], [8.9, 1.14, 9.0], [4.51, 3.25, 1.15], [1.93, 2.79, 3.26]]}}, "density": {"method": "The volume that VASP's r²SCAN+rVV10 gave after the learned potential's quench.", "known_error": "It was 4% from the measured density (root mean square) in 45 oxide glasses and dense films.", "g_per_cm3": 7.04}, "thermal_conductivity": {"method": "Calculated by the harmonic theory of Allen and Feldman, in r²SCAN+rVV10 without spin, by our plane-wave PAW DFT code. That relaxed the cell's atoms again at its volume, to 0.003 eV/Å, and found its force constants by perturbation theory, at 500 eV and Γ. They were interpolated to 4×4×4 wavevectors, with the long-ranged forces of the Born charges. A mode's diffusivity sums its couplings to the others by the heat flux, and we gave that sum's delta function a Gaussian's standard deviation of 1.2 meV, which is four spacings of the lower half of the modes. The modes have Bose–Einstein statistics, and the structure is frozen at every temperature. Anharmonicity, the long free paths of sound waves, any electrons' heat and a film's interfaces are left out.", "known_error": "It usually reads low, and it failed its check on films. For about 55 bulk oxide glasses at room temperature, it gave a median 0.8 of the measured value, and 0.65 to 1.1 for eight in ten. About a quarter of those were measured as diffusivities, which we multiplied by our own heat capacities. For 19 oxide and nitride films the median was 0.8 too, but that range was 0.5 to 1.6, and it predicted the changes between one laboratory's films no better than assuming none. In–Zn and In–Ga–Zn oxides read 0.45 to 0.75, and no oxide of Hf or Zr could be checked. Other temperatures are nearly unchecked, and the cold values can be much lower still, as Si₃N₄'s was at 100 K.", "at_300_k_w_per_m_k": 0.727, "along_x_y_and_z_at_300_k_w_per_m_k": [0.725, 0.703, 0.753], "by_temperature_w_per_m_k": {"100 K": 0.366, "150 K": 0.499, "200 K": 0.598, "250 K": 0.673, "300 K": 0.727, "400 K": 0.798, "500 K": 0.839, "600 K": 0.864}}, "dielectric_response": {"method": "Perturbation theory in r²SCAN+rVV10 by our DFT code, on a shifted 2×2×2 mesh, with the ions' part from the harmonic modes at Γ. One soft mode can dominate that part in a cell.", "known_error": "These weren't themselves checked against measurements. In 356 oxide cells both constants were a median 2% above those of a method in VASP, whose static constant erred by about 25% against measured oxides. That one was 1.6 to 1.8 times too high for five of nine films with much La or Zr, and only 0.4 to 0.6 of the four highest measured constants, those of Nb₂O₅, SrTa₂O₆, LaLuO₃ and a bismuth borate.", "electronic_dielectric_constant": 3.79, "static_dielectric_constant": 16.3, "mean_born_charges_e": {"Hf": 4.84, "O": -2.25, "Si": 3.55, "Zr": 4.81}}, "run_times": ["r²SCAN+rVV10 relaxation, perturbation theory with a field and Allen–Feldman sums in our DFT code (102 atoms): 796 s on 16 vCPUs (AMD EPYC)."]}